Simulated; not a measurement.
{"formula": "Ba2Cu6As3", "space_group": "P-62m", "property": "Bader charges", "method": {"name": "r²SCAN, with Bader's analysis of the density", "program": "our DFT code", "known_error": "In our tests on over 100 crystals, our DFT code's and VASP's mean charges of an element differed by 0.01 e in the median, and by about 0.3 e at most, in perchlorates, where our DFT code's match a calculation with all the electrons."}, "notes": ["Sites are numbered by element in the order of the structure's list, and are given only where an element's atoms differ by 0.05 e or more.", "A Bader charge is not an oxidation state: in a salt it's usually smaller, and in an alloy it also counts how the atoms share the space.", "Our own script averages the atoms' charges, and gives any maximum of the density on a bond between two like atoms of a non-metal or metalloid to those atoms.", "Electrons between the atoms, as in an electride, count as an atom's unless the density has a maximum there."], "structure": {"cell": {"a": 8.002, "c": 4.229}, "sites": [["Ba", "2c", "1/3", "2/3", 0], ["Cu", "3f", 0.1826, 0, 0], ["Cu", "3g", 0.8105, 0, 0.5], ["As", "3g", 0.3422, 0, 0.5]], "relaxed_in": "r²SCAN", "starting_structure": "a calculated one from the Alexandria database"}, "values": {"mean_charges_e": {"Ba": 1.35, "Cu": 0.05, "As": -1.01}, "charges_of_unlike_sites_e": {"Cu1": 0.01, "Cu2": 0.09}, "mean_basin_volumes_Å3": {"Ba": 28.0, "Cu": 15.4, "As": 28.6}}, "ground_state": {"method": "r²SCAN", "program": "our DFT code", "energy_above_hull_meV_per_atom": 48, "magnetic_order": "none"}, "run_times": {"this_property": ["Our DFT code, r²SCAN single point with Bader charges (11 atoms, 432 k-points): 65 s on 4 vCPUs (AMD EPYC)."]}}